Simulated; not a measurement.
{"formula": "Gd2O3", "space_group": "Ia-3", "property": "relaxed structure and ground state", "method": {"name": "LDA", "program": "dft", "in_general": "The crystal is relaxed with density functional theory in a plane-wave PAW code, using LDA, the local density approximation, with spin. DFT starts from a learned potential's guess (PET-MAD or PET-OMat) where that lies near the starting structure, and from the starting structure too where the guess goes far. A few collinear magnetic orders are tried wherever a moment survives, and the relaxation keeps the starting symmetry unless such an order lowers it. All this is at 0 K, for perfectly ordered crystals, without zero-point energy, spin–orbit coupling, a Hubbard U or long-range dispersion forces.", "caveats": ["Its PAW files were made for PBE, and in tests two programs' LDA formation energies typically differed by 0.01 eV per atom, and by 0.02 in oxides."]}, "values": {"volume_Å3_per_atom": 14.98, "density_g_per_cm3": 8.04, "formation_energy_eV_per_atom": -3.799, "band_gap_eV": 2.98, "least_direct_gap_eV": 3.05, "magnetic_order": "ferrimagnetic", "net_spin_moment_μB_per_formula_unit": 0.0, "largest_atomic_spin_moment_μB": 6.76}, "structure": {"cell": {"a": 10.622}, "sites": [["Gd", "8a", 0, 0, 0], ["Gd", "24d", 0.2812, 0, 0.25], ["O", "48e", 0.0998, 0.1405, 0.6291]], "relaxed_in": "LDA", "starting_structure": "a measured one from the Crystallography Open Database", "before_relaxation": {"space_group": "Ia-3", "cell": {"a": 10.811}, "sites": [["Gd", "8a", 0, 0, 0], ["Gd", "24d", 0.2793, 0, 0.25], ["O", "48e", 0.0986, 0.139, 0.624]]}}, "measured": ["Measured at 293 K: a = 10.811 Å (Delacotte et al., Chemistry of Materials, 2022; COD 4004084). The relaxed volume is 5.2% smaller. In the measured cell, the relaxed fractional coordinates put every atom within 0.06 Å of its measured place."], "notes_on_the_results": {"notes": ["Relaxed Gd₂O₃: space group Ia-3, 40 atoms in the primitive cell, 14.98 Å³ per atom, 8.04 g/cm³", "Neighbours: Gd1 has 6 O at 2.29 Å [GdO₆ octahedron, angles 79 to 101°]. Gd2 has 6 O (2 at 2.25, 2 at 2.26 and 2 at 2.34 Å). O has 4 Gd at 2.25 to 2.34 Å. The shortest Gd–Gd distance is 3.53 Å.", "Formation energy: −3.799 eV per atom, from hcp Gd (space group P6_3/mmc, antiferromagnetic in LDA, unlike the real metal) and O₂ molecules.", "Magnetism: ferrimagnetic, with no net moment. Its opposed Gd moments are equal, as in an antiferromagnet, and it counts as ferrimagnetic only because no symmetry relates their sites. Spins are opposed in 2/3 of the Gd1–Gd2 pairs at 3.53 Å and in 2/3 of the Gd2–Gd2 pairs at 3.54 Å. The moments within atomic spheres, whose radii are about 0.4 of each atom's shortest bond and so grow with it, are Gd1 6.76; Gd2 6.75 and −6.75 μB.", "This is the lowest state found from 54 collinear starts. On the structure relaxed from parallel spins, rougher runs with fewer k-points give the states these energies in meV per Gd, by the share of pairs that are opposed: this order (2/3 of Gd1–Gd2 at 3.53 Å, 2/3 at 4.00 Å and none of Gd1–Gd1 at 5.31 Å), −12.0; half of Gd1–Gd2 at 3.53 Å, half at 4.00 Å and 2/3 of Gd1–Gd1 at 5.31 Å, −11.5; half of Gd1–Gd2 at 3.53 Å, half at 4.00 Å and none of Gd1–Gd1 at 5.31 Å, −11.5; all of Gd1–Gd2 at 3.53 Å, all at 4.00 Å and none of Gd1–Gd1 at 5.31 Å, −8.7; parallel, 0. With the full k-points, and relaxed only where that promised a gain, this state lies 12.0 meV per Gd below parallel spins. Relaxing this order promised next to no gain, so its structure is the one to which the parallel start relaxed. The list leaves out further states, from −11.4 up.", "Band gap (LDA): 2.98 eV, indirect, from H to Γ. Both edges belong to the spin of the positive moments. The least direct gap within one spin is 3.05 eV, at Γ."]}, "run_times": {"this_calculation": ["The learned potential PET-OMat, first guess at the structure, which DFT may not use (40 atoms): 10 s on 4 vCPUs (AMD EPYC).", "LDA single point, 13 runs (40 atoms, spin-polarised): from 18 s to 2.8 min (both of those: 3×3×3 k-mesh, light settings) on 4 vCPUs, summing to 22 min.", "LDA single point, 46 runs (spin-polarised): from 7 s (40 atoms, 3×3×3 k-mesh, light settings) to 70 s (40 atoms, 4×4×4 k-mesh) on 16 vCPUs, summing to 17 min.", "LDA relaxation (40 atoms, 3×3×3 k-mesh, spin-polarised, 5 steps): 16 s on 16 vCPUs (Intel Xeon).", "LDA single point with band energies, 2 runs (40 atoms, 4×4×4 k-mesh, spin-polarised): 33 s (bands at 22 k-points) and 2.9 min (bands at 65 k-points) on 16 vCPUs.", "Together these used 7.0 vCPU-hours."]}}